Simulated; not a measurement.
{"series": "Al0.75Sc0.25N with n Ca on cation sites and n O on anion sites, in a cell of 48 formula units, stress-free", "what_changes": "the number n", "about": "These values are gathered from the members' own records, and the series may have further members that aren't given here. A pair of members is compared in the methods that have both. The methods disagree on it if two put it in opposite orders, each by more than any stated margin, and it's otherwise too close to tell if one is within that margin. Signs are counted likewise. A percentage is null where the mean size is within the margin. Agreement between methods doesn't show that they're right.", "quantities": [{"quantity": "the rock salt phase's energy over the wurtzite phase's, in meV per formula unit", "methods_and_checks": ["DFT, from structures that the learned potential PET-MAD proposed. Each semilocal functional has its own relaxations, and any other method is a single point on those of r²SCAN+rVV10. Rock salt's cations are always quasi-random. The nearest checks against measurements follow, for r²SCAN+rVV10. The dopant's share past which rock salt is lower than wurtzite, against where it first appears in films: 33% off on 4 values (mark 25%). This missed our marks. It's 49% against 35 to 40% in AlScN, 37% against 58% in ZnMgO, and 19% against 30% in AlCrN."], "members": [{"member": "n = 0 (Al36Sc12N48)", "r²SCAN+rVV10": 157.7, "r²SCAN": 202.4, "PBEsol": 74.5, "LDA": 53.4, "HSE06": 160.3}, {"member": "n = 1 (Al35Sc12CaN47O)", "r²SCAN+rVV10": 164.6, "r²SCAN": 209.1, "PBEsol": 83.5, "LDA": 62.1, "HSE06": 170.4}, {"member": "n = 2 (Al34Sc12Ca2N46O2)", "r²SCAN+rVV10": 184.6, "r²SCAN": 228.8, "PBEsol": 102.8, "LDA": 81.8, "HSE06": 192.5}], "agreement": {"margin": 2.0, "all methods": {"on_each_member's_sign": {"agree": 3, "disagree": 0}, "on_each_pair's_order": {"agree": 3, "disagree": 0}}, "r²SCAN against r²SCAN+rVV10": {"on_each_member's_sign": {"agree": 3, "disagree": 0}, "on_each_pair's_order": {"agree": 3, "disagree": 0}, "mean_difference": 44.5, "mean_absolute_difference_as_percent_of_the_mean_size": 26.3, "mean_absolute_difference_in_changes_between_members_as_percent_of_their_mean_size": 1.9}, "PBEsol against r²SCAN+rVV10": {"on_each_member's_sign": {"agree": 3, "disagree": 0}, "on_each_pair's_order": {"agree": 3, "disagree": 0}, "mean_difference": -82.0, "mean_absolute_difference_as_percent_of_the_mean_size": 48.6, "mean_absolute_difference_in_changes_between_members_as_percent_of_their_mean_size": 7.8}, "LDA against r²SCAN+rVV10": {"on_each_member's_sign": {"agree": 3, "disagree": 0}, "on_each_pair's_order": {"agree": 3, "disagree": 0}, "mean_difference": -103.0, "mean_absolute_difference_as_percent_of_the_mean_size": 61.1, "mean_absolute_difference_in_changes_between_members_as_percent_of_their_mean_size": 6.7}, "HSE06 against r²SCAN+rVV10": {"on_each_member's_sign": {"agree": 3, "disagree": 0}, "on_each_pair's_order": {"agree": 3, "disagree": 0}, "mean_difference": 5.43, "mean_absolute_difference_as_percent_of_the_mean_size": 3.2, "mean_absolute_difference_in_changes_between_members_as_percent_of_their_mean_size": 19.7}}}, {"quantity": "the wurtzite phase's gap, in eV", "methods_and_checks": ["DFT, from structures that the learned potential PET-MAD proposed. Each semilocal functional has its own relaxations, and any other method is a single point on those of r²SCAN+rVV10. The gap counts a defect's level. The nearest checks against measurements follow. The HSE06 gap, against AlScN, AlBN, AlYN and ZnMgO films: 12% off on 13 values (mark 10%); the changes are 39% off; 7 of 8 go the right way. This missed our marks."], "members": [{"member": "n = 0 (Al36Sc12N48)", "r²SCAN+rVV10": 3.93, "r²SCAN": 3.97, "PBEsol": 3.43, "LDA": 3.4, "HSE06": 4.81}, {"member": "n = 1 (Al35Sc12CaN47O)", "r²SCAN+rVV10": 3.62, "r²SCAN": 3.64, "PBEsol": 3.17, "LDA": 3.14, "HSE06": 4.56}, {"member": "n = 2 (Al34Sc12Ca2N46O2)", "r²SCAN+rVV10": 3.5, "r²SCAN": 3.52, "PBEsol": 3.06, "LDA": 3.04, "HSE06": 4.41}], "agreement": {"margin": 0.03, "all methods": {"on_each_member's_sign": {"agree": 3, "disagree": 0}, "on_each_pair's_order": {"agree": 3, "disagree": 0}}, "r²SCAN against r²SCAN+rVV10": {"on_each_member's_sign": {"agree": 3, "disagree": 0}, "on_each_pair's_order": {"agree": 3, "disagree": 0}, "mean_difference": 0.0267, "mean_absolute_difference_as_percent_of_the_mean_size": 0.7, "mean_absolute_difference_in_changes_between_members_as_percent_of_their_mean_size": 4.7}, "PBEsol against r²SCAN+rVV10": {"on_each_member's_sign": {"agree": 3, "disagree": 0}, "on_each_pair's_order": {"agree": 3, "disagree": 0}, "mean_difference": -0.463, "mean_absolute_difference_as_percent_of_the_mean_size": 12.6, "mean_absolute_difference_in_changes_between_members_as_percent_of_their_mean_size": 14.0}, "LDA against r²SCAN+rVV10": {"on_each_member's_sign": {"agree": 3, "disagree": 0}, "on_each_pair's_order": {"agree": 3, "disagree": 0}, "mean_difference": -0.49, "mean_absolute_difference_as_percent_of_the_mean_size": 13.3, "mean_absolute_difference_in_changes_between_members_as_percent_of_their_mean_size": 16.3}, "HSE06 against r²SCAN+rVV10": {"on_each_member's_sign": {"agree": 3, "disagree": 0}, "on_each_pair's_order": {"agree": 3, "disagree": 0}, "mean_difference": 0.91, "mean_absolute_difference_as_percent_of_the_mean_size": 24.7, "mean_absolute_difference_in_changes_between_members_as_percent_of_their_mean_size": 14.0}}}, {"quantity": "the barrier to uniform reversal by the layered hexagonal structure, in meV per formula unit", "methods_and_checks": ["DFT, from structures that the learned potential PET-MAD proposed. Each semilocal functional has its own relaxations, and any other method is a single point on those of r²SCAN+rVV10. A barrier is its top over the starting state, so it leaves out the larger climb from any lower structure on the way. Barriers have no measured values. The nearest checks against measurements follow, for r²SCAN+rVV10. The steepest slope of a uniform reversal's energy against its polarisation, in stress-free cells, against alloy films' coercive fields: 4.0 times as large on 9 values (mark 50%). This missed our marks. In clamped AlScN it's 6 times. Films switch by nuclei and moving walls. That slope's relative changes, against those of coercive fields: the changes are 39% off; 12 of 14 go the right way. This met our marks."], "members": [{"member": "n = 0 (Al36Sc12N48)", "r²SCAN+rVV10": 117.4, "r²SCAN": 126.8, "PBEsol": 85.4, "LDA": 79.8, "HSE06": 115.3}, {"member": "n = 1 (Al35Sc12CaN47O)", "r²SCAN+rVV10": 127.5, "r²SCAN": 136.7, "PBEsol": 94.1, "LDA": 88.6, "HSE06": 126.1}, {"member": "n = 2 (Al34Sc12Ca2N46O2)", "r²SCAN+rVV10": 126.1, "r²SCAN": 135.8, "PBEsol": 90.2, "LDA": 83.9, "HSE06": 124.0}], "agreement": {"margin": 2.0, "all methods": {"on_each_member's_sign": {"agree": 3, "disagree": 0}, "on_each_pair's_order": {"agree": 2, "disagree": 0, "too_close_to_tell": 1}}, "r²SCAN against r²SCAN+rVV10": {"on_each_member's_sign": {"agree": 3, "disagree": 0}, "on_each_pair's_order": {"agree": 2, "disagree": 0, "too_close_to_tell": 1}, "mean_difference": 9.43, "mean_absolute_difference_as_percent_of_the_mean_size": 7.6, "mean_absolute_difference_in_changes_between_members_as_percent_of_their_mean_size": 5.0}, "PBEsol against r²SCAN+rVV10": {"on_each_member's_sign": {"agree": 3, "disagree": 0}, "on_each_pair's_order": {"agree": 2, "disagree": 0, "too_close_to_tell": 1}, "mean_difference": -33.8, "mean_absolute_difference_as_percent_of_the_mean_size": 27.3, "mean_absolute_difference_in_changes_between_members_as_percent_of_their_mean_size": 38.6}, "LDA against r²SCAN+rVV10": {"on_each_member's_sign": {"agree": 3, "disagree": 0}, "on_each_pair's_order": {"agree": 2, "disagree": 0, "too_close_to_tell": 1}, "mean_difference": -39.6, "mean_absolute_difference_as_percent_of_the_mean_size": 32.0, "mean_absolute_difference_in_changes_between_members_as_percent_of_their_mean_size": 45.5}, "HSE06 against r²SCAN+rVV10": {"on_each_member's_sign": {"agree": 3, "disagree": 0}, "on_each_pair's_order": {"agree": 2, "disagree": 0, "too_close_to_tell": 1}, "mean_difference": -1.87, "mean_absolute_difference_as_percent_of_the_mean_size": 1.5, "mean_absolute_difference_in_changes_between_members_as_percent_of_their_mean_size": 6.9}}}, {"quantity": "the barrier on the lowest free path found, in meV per formula unit", "methods_and_checks": ["DFT, from structures that the learned potential PET-MAD proposed. Each semilocal functional has its own relaxations, and any other method is a single point on those of r²SCAN+rVV10. A barrier is its top over the starting state, so it leaves out the larger climb from any lower structure on the way. On a free path the rows of atoms needn't reverse in step, so its barrier depends on the cell's size. The main method is r²SCAN+rVV10. The other methods have only the saddle that is highest in the main one. Barriers have no measured values. The nearest checks against measurements follow, for r²SCAN+rVV10. The steepest slope of a uniform reversal's energy against its polarisation, in stress-free cells, against alloy films' coercive fields: 4.0 times as large on 9 values (mark 50%). This missed our marks. In clamped AlScN it's 6 times. Films switch by nuclei and moving walls. That slope's relative changes, against those of coercive fields: the changes are 39% off; 12 of 14 go the right way. This met our marks."], "members": [{"member": "n = 0 (Al36Sc12N48)", "r²SCAN+rVV10": 75.2, "r²SCAN": 73.2, "PBEsol": 71.4, "LDA": 73.4, "HSE06": 72.3}, {"member": "n = 1 (Al35Sc12CaN47O)", "r²SCAN+rVV10": 77.9, "r²SCAN": 75.5, "PBEsol": 73.5, "LDA": 75.6, "HSE06": 75.0}, {"member": "n = 2 (Al34Sc12Ca2N46O2)", "r²SCAN+rVV10": 69.9, "r²SCAN": 68.1, "PBEsol": 65.4, "LDA": 67.3, "HSE06": 66.7}], "agreement": {"margin": 2.0, "all methods": {"on_each_member's_sign": {"agree": 3, "disagree": 0}, "on_each_pair's_order": {"agree": 3, "disagree": 0}}, "r²SCAN against r²SCAN+rVV10": {"on_each_member's_sign": {"agree": 3, "disagree": 0}, "on_each_pair's_order": {"agree": 3, "disagree": 0}, "mean_difference": -2.07, "mean_absolute_difference_as_percent_of_the_mean_size": 2.8, "mean_absolute_difference_in_changes_between_members_as_percent_of_their_mean_size": 7.5}, "PBEsol against r²SCAN+rVV10": {"on_each_member's_sign": {"agree": 3, "disagree": 0}, "on_each_pair's_order": {"agree": 3, "disagree": 0}, "mean_difference": -4.23, "mean_absolute_difference_as_percent_of_the_mean_size": 5.7, "mean_absolute_difference_in_changes_between_members_as_percent_of_their_mean_size": 8.8}, "LDA against r²SCAN+rVV10": {"on_each_member's_sign": {"agree": 3, "disagree": 0}, "on_each_pair's_order": {"agree": 3, "disagree": 0}, "mean_difference": -2.23, "mean_absolute_difference_as_percent_of_the_mean_size": 3.0, "mean_absolute_difference_in_changes_between_members_as_percent_of_their_mean_size": 10.0}, "HSE06 against r²SCAN+rVV10": {"on_each_member's_sign": {"agree": 3, "disagree": 0}, "on_each_pair's_order": {"agree": 3, "disagree": 0}, "mean_difference": -3.0, "mean_absolute_difference_as_percent_of_the_mean_size": 4.0, "mean_absolute_difference_in_changes_between_members_as_percent_of_their_mean_size": 3.7}}}, {"quantity": "the polarisation that reverses by the layered hexagonal structure, in μC/cm²", "methods_and_checks": ["DFT, from structures that the learned potential PET-MAD proposed. Each semilocal functional has its own relaxations, and any other method is a single point on those of r²SCAN+rVV10. The nearest checks against measurements follow, for r²SCAN+rVV10. The polarisation, against the remanent one of AlScN, AlBN, AlYN, AlGdN, GaScN and ZnMgO films: 7% off on 15 values (mark 10%); the changes are 37% off; 6 of 6 go the right way. This met our marks."], "members": [{"member": "n = 0 (Al36Sc12N48)", "r²SCAN+rVV10": 116.9, "r²SCAN": 117.3, "PBEsol": 115.6, "LDA": 116.6}, {"member": "n = 1 (Al35Sc12CaN47O)", "r²SCAN+rVV10": 115.2, "r²SCAN": 115.5, "PBEsol": 113.8, "LDA": 114.7}, {"member": "n = 2 (Al34Sc12Ca2N46O2)", "r²SCAN+rVV10": 111.0, "r²SCAN": 111.4, "PBEsol": 109.4, "LDA": 110.1}], "agreement": {"margin": 0.3, "all methods": {"on_each_member's_sign": {"agree": 3, "disagree": 0}, "on_each_pair's_order": {"agree": 3, "disagree": 0}}, "r²SCAN against r²SCAN+rVV10": {"on_each_member's_sign": {"agree": 3, "disagree": 0}, "on_each_pair's_order": {"agree": 3, "disagree": 0}, "mean_difference": 0.367, "mean_absolute_difference_as_percent_of_the_mean_size": 0.3, "mean_absolute_difference_in_changes_between_members_as_percent_of_their_mean_size": 1.7}, "PBEsol against r²SCAN+rVV10": {"on_each_member's_sign": {"agree": 3, "disagree": 0}, "on_each_pair's_order": {"agree": 3, "disagree": 0}, "mean_difference": -1.43, "mean_absolute_difference_as_percent_of_the_mean_size": 1.3, "mean_absolute_difference_in_changes_between_members_as_percent_of_their_mean_size": 5.1}, "LDA against r²SCAN+rVV10": {"on_each_member's_sign": {"agree": 3, "disagree": 0}, "on_each_pair's_order": {"agree": 3, "disagree": 0}, "mean_difference": -0.567, "mean_absolute_difference_as_percent_of_the_mean_size": 0.5, "mean_absolute_difference_in_changes_between_members_as_percent_of_their_mean_size": 10.2}}}]}